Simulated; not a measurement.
{"case": "Ga in place of Si at the interface of Pt₂Si(001) on Si(001)", "method": "The results below are calculated by density functional theory, and not measured. Each follows the name of its functional. The learned potential PET-MAD relaxed 222 starting structures. From its lowest and displacements of the best, r²SCAN in our DFT code (PAW, 500 eV, Gaussian smearing of 0.1 eV) relaxed 23 to 0.02 eV/Å on a shifted 3×3 k-mesh, and gave the listed sites' values on 6×6. The slab has a dipole correction. Its two ends are held, at the distance that PET-MAD's relaxation or else the clean cell gave, unless r²SCAN's stress across it was over 0.3 GPa and so reset that. HSE06, also in our DFT code, ran on the whole cell at r²SCAN's structures. Its value is its difference from r²SCAN on 4×4, added to r²SCAN's. Taking that on 3×3 instead moves the energies and shifts that are given by up to 0.02 eV. For 3 of HSE06's sites our DFT code warned that a state with a gap or unpaired electrons might lie lower, which wasn't pursued. Band edges are the bulk crystal's in the same functional, placed in the cell by the potential at its atoms. For the lower density, only each region's lowest site, and any undistorted rival of a distorted one, were relaxed again by r²SCAN in a wider cell, with spin where they had it and values on 3×3. The meshes leave a change of under about 0.03 eV between the densities unresolved. A site has spin only where a moment is given. Nothing has spin–orbit coupling.", "check_against_measurements": "This method failed its check against measurements: r²SCAN missed 14 segregation and partition energies at silicides and germanides by 0.46 eV (root mean square), against 0.28 eV for guessing zero, though nearly all of those rest on one study each and about half weren't at equilibrium. Its shifts at the lowest site missed 22 measured changes in the effective barrier, mostly at unknown densities of dopant, by 0.26 eV, against 0.29 eV for guessing no change, and had the right sign for only 11 of the 15 that were 0.1 eV or more. No measurement tested the segregation energy from the semiconductor's interior, which site is lowest, the barriers themselves, or any value in HSE06 or at the lower density.", "numerical_checks": "In 24 cases at contacts, r²SCAN single points in VASP came within 0.08 eV of our DFT code's for one segregation energy each and any shift, and a finer k-mesh moved those by up to 0.04 eV. A longer search found no lower site for that energy but for a form of Se in Si that only a dense sheet can take. A slab thinner by a fifth moved four dopants' energies at one contact by up to 0.07 eV from the semiconductor's interior and 0.13 eV from the metal's.", "limits": "This is one ordered interface at 0 K, with one dopant atom in each cell. It has no steps, dislocations, vacancies, clusters or second phases, which can dominate a real sample, and nothing tests whether so much of the dopant would dissolve.", "interface": "Calculated figures here are r²SCAN's, unless another method is named. Pt₂Si (ThH₂ type, space group I4/mmm, with a = 3.94 and c = 5.96 Å before straining) is laid with its (001) face on Si(001), and its [1 0 0] direction along the semiconductor's [1 1 0]. The semiconductor has r²SCAN's own lattice, and the contact is strained to fit it, by −2.4% both along that direction and across it. That leaves it under a mean compression of 6.2 GPa, which a relaxed film lacks. That stress raises a dopant's energy inside the contact by about 0.19 eV for each 5 Å³ that it adds, and does the opposite for one that shrinks the crystal. This orientation was picked because it fits a small cell, and needn't be the one in which a real film grows. The Si ends in a plane of 4 Si, with 2 bonds between those atoms. The next plane has 4 Si, and the one over it 8 Pt. The bonds from the semiconductor to the contact, up to 1.2 times the sum of the covalent radii, are 4 Si–Si of 2.35 Å. The slab has 30 Å of the semiconductor under 15 Å of the contact. The contact's far face is held on the strained crystal's sites, and is bare. Hydrogen closes every bond of the semiconductor's far face. The learned potential PET-MAD searched over where each crystal ends and how the two lie, with single atoms of Pt and Si added or removed, and r²SCAN relaxed 10 of its lowest structures. The lowest of those was taken. Short anneals with that potential then found no lower arrangement of the same atoms. The search may have missed a lower structure, and kept only abrupt ones, so any mixing or further reaction of the two crystals is left out. The structure wasn't compared with a measured one.", "definitions": "The segregation energy is that of the cell with Ga on the lowest site found at the interface, less that with it on the lowest found in one side's interior, both in place of Si. It is negative where the dopant prefers the interface, which reaches from about 4.1 Å under the boundary to 3.3 Å over it. The boundary is the height at which Si, below, meets Pt₂Si. The energies in sites count from that lowest site at the interface. Every cell is neutral and has one dopant, so in an interior too the dopants form a sheet. Its carriers can pass to the other side, 1 to 2 nm away, so that reference isn't a bulk crystal's at a set Fermi level. The shift is the doped cell's barrier for electrons less the clean cell's, from the electrostatic potential at the deep atoms of each side, so that it includes any band bending in the first 1 to 2 nm. The barrier for holes changes by as much the other way. A barrier lies between the Fermi level and a band edge of bulk Si, and is negative where the Fermi level is in that band. Ga was also tried in place of Pt or as an interstitial, with DFT only where the potential put that near the lowest. Sites that replace different atoms are compared at the chemical potentials that the crystals Si and Pt₂Si set.", "warnings": ["Some of these results are doubtful; see the notes after them."], "dopant_density_in_1e14_per_cm2": 1.69, "segregation_energy_eV": {"from the interior of Si": {"r2SCAN": -0.67, "HSE06": -0.94}, "from the interior of Pt₂Si": {"r2SCAN": -0.56, "HSE06": -0.6}}, "electron_barrier_shift_eV": {"r2SCAN": 0.13, "HSE06": 0.17}, "lowest_site_at_the_interface": {"relaxed_in": "r2SCAN", "place": "the first atomic layer of Pt₂Si", "sort": "in place of Si", "height_over_the_boundary_A": 1.0, "neighbours": "1 Si at 2.35 Å and 4 Pt at 2.50 to 2.54 Å", "replaces_atom": 91}, "partition_energy_eV": {"inside Pt₂Si less inside Si": {"r2SCAN": -0.11, "HSE06": -0.33}}, "barriers_eV": {"r2SCAN": {"clean": {"for electrons": 0.17, "for holes": 0.61}, "doped": {"for electrons": 0.3, "for holes": 0.48}}, "HSE06": {"clean": {"for electrons": 0.29, "for holes": 0.86}, "doped": {"for electrons": 0.46, "for holes": 0.69}}}, "at_a_lower_density_in_r2SCAN": {"dopant_density_in_1e14_per_cm2": 0.84, "segregation_energy_eV": {"from the interior of Si": -0.61, "from the interior of Pt₂Si": -0.56}, "electron_barrier_shift_eV": 0.07, "neighbours_at_the_interface": "1 Si at 2.35 Å and 4 Pt at 2.50 to 2.54 Å"}, "over_all_sorts_of_site_in_r2SCAN": {"lowest_sort": {"at the interface": "in place of Si", "inside Si": "in place of Si", "inside Pt₂Si": "in place of Pt"}, "segregation_energy_eV": {"from the interior of Si": -0.67, "from the interior of Pt₂Si": -0.45}, "electron_barrier_shift_eV": 0.13}, "sites": [{"relaxed_in": "r2SCAN", "place": "the interior of Si", "sort": "in place of Si", "height_over_the_boundary_A": -14.6, "neighbours": "4 Si at 2.38 Å", "replaces_atom": 45, "counts_as_the_interface": false, "energy_eV": {"r2SCAN": 0.67, "HSE06": 0.94}, "raises_the_upper_ends_levels_against_the_lowers_by_eV": {"r2SCAN": -0.6}}, {"relaxed_in": "r2SCAN", "place": "the seventh atomic layer of Si", "sort": "in place of Si", "height_over_the_boundary_A": -9.1, "neighbours": "4 Si at 2.38 to 2.39 Å", "replaces_atom": 49, "counts_as_the_interface": false, "energy_eV": {"r2SCAN": 0.58}, "raises_the_upper_ends_levels_against_the_lowers_by_eV": {"r2SCAN": -0.58}}, {"relaxed_in": "r2SCAN", "place": "the third atomic layer of Si", "sort": "in place of Si", "height_over_the_boundary_A": -3.6, "neighbours": "4 Si at 2.39 Å", "replaces_atom": 80, "counts_as_the_interface": true, "energy_eV": {"r2SCAN": 0.27, "HSE06": 0.43}, "electron_barrier_shift_eV": {"r2SCAN": 0.62, "HSE06": 0.86}}, {"relaxed_in": "r2SCAN", "place": "the second atomic layer of Si", "sort": "in place of Si", "height_over_the_boundary_A": -2.3, "neighbours": "4 Si at 2.37 to 2.40 Å", "replaces_atom": 81, "counts_as_the_interface": true, "energy_eV": {"r2SCAN": 0.3}, "electron_barrier_shift_eV": {"r2SCAN": 0.63}}, {"relaxed_in": "r2SCAN", "place": "the first atomic layer of Si", "sort": "in place of Si", "height_over_the_boundary_A": -1.1, "neighbours": "4 Si at 2.36 to 2.51 Å", "replaces_atom": 82, "counts_as_the_interface": true, "energy_eV": {"r2SCAN": 0.11, "HSE06": 0.25}, "electron_barrier_shift_eV": {"r2SCAN": 0.6, "HSE06": 0.73}}, {"relaxed_in": "r2SCAN", "place": "the first atomic layer of Pt₂Si", "sort": "in place of Si", "height_over_the_boundary_A": 1.0, "neighbours": "1 Si at 2.35 Å and 4 Pt at 2.50 to 2.54 Å", "replaces_atom": 91, "counts_as_the_interface": true, "energy_eV": {"r2SCAN": 0.0, "HSE06": 0.0}, "electron_barrier_shift_eV": {"r2SCAN": 0.13, "HSE06": 0.17}}, {"relaxed_in": "r2SCAN", "place": "the interior of Pt₂Si", "sort": "in place of Pt", "height_over_the_boundary_A": 8.5, "neighbours": "4 Si at 2.59 to 2.64 Å and 5 Pt at 2.64 to 2.85 Å", "replaces_atom": 126, "counts_as_the_interface": false, "energy_eV": {"r2SCAN": 0.45}}, {"relaxed_in": "r2SCAN", "place": "the interior of Pt₂Si", "sort": "in place of Si", "height_over_the_boundary_A": 10.2, "neighbours": "8 Pt at 2.51 to 2.52 Å", "replaces_atom": 140, "counts_as_the_interface": false, "energy_eV": {"r2SCAN": 0.56, "HSE06": 0.6}}], "change_in_an_electrons_potential_energy": {"about": "In r²SCAN, with the dopant on that lowest site: the median over the other atoms in slices of 4 Å, against the deep atoms of Si.", "height_over_the_boundary_A": [-30, -25, -21, -18, -15, -11, -6, -2, 2, 6, 10, 14, 16], "eV": [0.0, 0.0, 0.0, 0.0, 0.0, 0.0, 0.0, 0.0, -0.03, -0.1, -0.14, -0.12, -0.13]}, "structures": {"about": "Cartesian positions in Å, both relaxed in r²SCAN. The doped one has the lowest site at the interface, and began from PET-MAD's relaxed structure. Atoms count from 1.", "cell": [[7.6993, 0.0, 0.0], [0.0, 7.6993, 0.0], [0.0, 0.0, 61.5656]], "boundary_z": 38.73, "held_atoms": [1, 2, 9, 10, 17, 18, 25, 26, 33, 34, 35, 36, 37, 38, 39, 40, 131, 132, 134, 141, 142, 144, 151, 152, 154, 161, 162, 164], "clean": ["Si 3.554 3.857 7.873", "Si 3.902 5.782 9.159", "Si 5.823 1.932 10.519", "Si 5.786 3.857 11.879", "Si 0.012 0.007 13.241", "Si 0.014 1.933 14.602", "Si 1.939 5.781 15.964", "Si 1.939 0.008 17.325", "Si 3.554 0.007 7.873", "Si 3.902 1.932 9.159", "Si 5.823 5.782 10.519", "Si 5.786 0.007 11.880", "Si 0.012 3.857 13.240", "Si 0.014 5.782 14.602", "Si 1.939 1.933 15.964", "Si 1.939 3.857 17.327", "Si 7.404 3.857 7.874", "Si 0.053 5.782 9.159", "Si 1.973 1.932 10.519", "Si 1.937 3.857 11.879", "Si 3.861 0.007 13.241", "Si 3.864 1.933 14.602", "Si 5.789 5.781 15.964", "Si 5.789 0.008 17.325", "Si 7.404 0.008 7.873", "Si 0.053 1.932 9.159", "Si 1.973 5.782 10.519", "Si 1.937 0.007 11.880", "Si 3.861 3.857 13.240", "Si 3.864 5.782 14.602", "Si 5.789 1.933 15.964", "Si 5.789 3.857 17.327", "H 2.081 3.857 7.671", "H 4.121 3.857 6.500", "H 2.081 0.006 7.672", "H 4.120 0.007 6.500", "H 0.270 3.857 6.500", "H 5.930 3.857 7.672", "H 5.931 0.008 7.671", "H 0.271 0.008 6.500", "Si 3.864 3.857 18.689", "Si 3.864 5.784 20.050", "Si 5.789 1.930 21.412", "Si 5.789 3.857 22.768", "Si 0.015 0.008 24.143", "Si 0.015 1.940 25.497", "Si 1.940 5.771 26.859", "Si 1.940 0.008 28.198", "Si 3.865 3.858 29.614", "Si 3.864 0.008 18.686", "Si 3.864 1.931 20.050", "Si 5.789 5.785 21.411", "Si 5.789 0.008 22.779", "Si 0.015 3.858 24.128", "Si 0.015 5.775 25.497", "Si 1.940 1.944 26.859", "Si 1.940 3.858 28.243", "Si 3.865 0.008 29.550", "Si 0.014 3.857 18.689", "Si 0.015 5.784 20.050", "Si 1.940 1.930 21.412", "Si 1.940 3.857 22.768", "Si 3.864 0.008 24.143", "Si 3.865 1.940 25.497", "Si 5.789 5.771 26.859", "Si 5.790 0.008 28.198", "Si 0.015 3.857 29.614", "Si 0.015 0.008 18.686", "Si 0.015 1.931 20.050", "Si 1.939 5.785 21.412", "Si 1.940 0.008 22.779", "Si 3.865 3.857 24.128", "Si 3.865 5.774 25.497", "Si 5.790 1.944 26.859", "Si 5.790 3.857 28.243", "Si 0.015 0.008 29.550", "Si 3.865 5.817 30.943", "Si 5.790 1.885 32.304", "Si 5.790 3.858 33.565", "Si 0.015 0.008 35.160", "Si 0.015 2.047 36.388", "Si 1.940 5.076 37.621", "Si 3.865 1.898 30.943", "Si 5.790 5.830 32.304", "Si 5.790 0.008 33.762", "Si 0.015 3.858 34.889", "Si 0.015 5.670 36.389", "Si 1.940 2.640 37.621", "Pt 3.865 1.942 41.278", "Pt 1.940 0.008 41.186", "Si 1.940 2.001 39.883", "Pt 1.940 3.857 44.383", "Pt 0.015 1.922 44.335", "Si 0.015 3.857 42.878", "Pt 3.865 5.774 41.278", "Pt 1.940 3.858 41.383", "Si 1.940 5.714 39.883", "Pt 1.940 0.008 44.294", "Pt 0.015 5.792 44.334", "Si 0.015 0.008 42.795", "Si 0.015 5.817 30.943", "Si 1.940 1.885 32.305", "Si 1.940 3.858 33.565", "Si 3.865 0.008 35.160", "Si 3.865 2.046 36.388", "Si 5.790 5.077 37.621", "Si 0.016 1.898 30.943", "Si 1.940 5.831 32.304", "Si 1.940 0.008 33.763", "Si 3.865 3.858 34.889", "Si 3.865 5.670 36.388", "Si 5.790 2.640 37.621", "Pt 0.015 1.942 41.278", "Pt 5.789 0.008 41.186", "Si 5.790 2.001 39.883", "Pt 5.790 3.857 44.382", "Pt 3.865 1.922 44.335", "Si 3.865 3.857 42.878", "Pt 0.015 5.774 41.278", "Pt 5.789 3.858 41.383", "Si 5.789 5.714 39.883", "Pt 5.790 0.008 44.294", "Pt 3.865 5.792 44.334", "Si 3.865 0.008 42.795", "Pt 3.865 5.785 47.395", "Pt 1.940 3.857 47.384", "Si 1.940 5.806 45.875", "Pt 1.940 0.007 50.466", "Pt 0.015 5.782 50.455", "Si 0.015 0.007 48.942", "Pt 0.015 1.932 53.533", "Pt 5.790 0.007 53.533", "Si 5.790 1.941 52.008", "Si 3.866 3.856 55.066", "Pt 3.865 1.929 47.395", "Pt 1.940 0.007 47.409", "Si 1.940 1.908 45.875", "Pt 1.940 3.857 50.441", "Pt 0.015 1.932 50.455", "Si 0.015 3.857 48.928", "Pt 0.015 5.781 53.533", "Pt 5.790 3.857 53.533", "Si 5.790 5.773 52.008", "Si 3.866 0.006 55.066", "Pt 0.015 5.785 47.395", "Pt 5.790 3.857 47.384", "Si 5.790 5.806 45.875", "Pt 5.790 0.007 50.466", "Pt 3.865 5.782 50.455", "Si 3.865 0.007 48.942", "Pt 3.865 1.932 53.533", "Pt 1.940 0.007 53.533", "Si 1.940 1.941 52.008", "Si 0.016 3.856 55.066", "Pt 0.015 1.929 47.395", "Pt 5.790 0.007 47.409", "Si 5.790 1.908 45.875", "Pt 5.790 3.857 50.441", "Pt 3.865 1.932 50.455", "Si 3.865 3.857 48.928", "Pt 3.865 5.781 53.533", "Pt 1.940 3.857 53.533", "Si 1.940 5.773 52.008", "Si 0.016 0.006 55.066"], "doped": ["Si 3.554 3.857 7.803", "Si 3.902 5.782 9.089", "Si 5.822 1.937 10.449", "Si 5.786 3.863 11.809", "Si 0.011 0.017 13.172", "Si 0.013 1.944 14.533", "Si 1.938 5.796 15.895", "Si 1.938 0.024 17.256", "Si 3.554 0.007 7.803", "Si 3.902 1.932 9.088", "Si 5.823 5.787 10.449", "Si 5.786 0.013 11.810", "Si 0.011 3.867 13.171", "Si 0.013 5.793 14.533", "Si 1.938 1.948 15.895", "Si 1.938 3.873 17.259", "Si 7.404 3.857 7.803", "Si 0.053 5.782 9.089", "Si 1.973 1.937 10.449", "Si 1.936 3.863 11.810", "Si 3.861 0.017 13.172", "Si 3.863 1.944 14.533", "Si 5.788 5.796 15.896", "Si 5.788 0.024 17.257", "Si 7.404 0.008 7.803", "Si 0.053 1.932 9.089", "Si 1.973 5.787 10.450", "Si 1.936 0.014 11.810", "Si 3.861 3.867 13.171", "Si 3.863 5.793 14.533", "Si 5.788 1.948 15.896", "Si 5.788 3.873 17.259", "H 2.081 3.857 7.601", "H 4.121 3.857 6.430", "H 2.081 0.006 7.601", "H 4.120 0.007 6.430", "H 0.270 3.857 6.430", "H 5.930 3.857 7.602", "H 5.931 0.008 7.601", "H 0.271 0.008 6.430", "Si 3.863 3.877 18.622", "Si 3.862 5.805 19.982", "Si 5.787 1.955 21.345", "Si 5.787 3.884 22.701", "Si 0.012 0.037 24.076", "Si 0.011 1.972 25.430", "Si 1.937 5.807 26.794", "Si 1.937 0.048 28.129", "Si 3.860 3.895 29.551", "Si 3.863 0.028 18.618", "Si 3.862 1.952 19.983", "Si 5.787 5.810 21.343", "Si 5.787 0.034 22.711", "Si 0.012 3.888 24.062", "Si 0.012 5.806 25.433", "Si 1.938 1.980 26.789", "Si 1.937 3.892 28.177", "Si 3.858 0.051 29.486", "Si 0.013 3.877 18.622", "Si 0.013 5.805 19.982", "Si 1.938 1.955 21.345", "Si 1.938 3.884 22.702", "Si 3.863 0.037 24.076", "Si 3.864 1.972 25.430", "Si 5.787 5.806 26.797", "Si 5.787 0.045 28.136", "Si 0.015 3.895 29.550", "Si 0.013 0.028 18.618", "Si 0.013 1.952 19.982", "Si 1.938 5.810 21.345", "Si 1.938 0.034 22.713", "Si 3.863 3.888 24.062", "Si 3.863 5.806 25.433", "Si 5.787 1.978 26.794", "Si 5.787 3.892 28.181", "Si 0.016 0.051 29.485", "Si 3.856 5.858 30.874", "Si 5.787 1.932 32.246", "Si 5.788 3.921 33.487", "Si 0.004 0.044 35.101", "Si -0.011 2.094 36.304", "Si 1.938 5.116 37.585", "Si 3.860 1.939 30.886", "Si 5.787 5.883 32.221", "Si 5.787 0.046 33.694", "Si -0.003 3.917 34.828", "Si 0.009 5.714 36.353", "Si 1.937 2.688 37.468", "Pt 3.869 1.919 41.310", "Pt 1.938 -0.023 41.236", "Ga 1.938 1.948 39.699", "Pt 1.939 3.838 44.394", "Pt 0.015 1.904 44.351", "Si 0.023 3.830 42.865", "Pt 3.867 5.751 41.270", "Pt 1.938 3.837 41.393", "Si 1.938 5.693 39.890", "Pt 1.939 -0.009 44.311", "Pt 0.015 5.772 44.322", "Si 0.016 -0.008 42.786", "Si 0.018 5.859 30.874", "Si 1.937 1.927 32.255", "Si 1.938 3.902 33.519", "Si 3.870 0.044 35.101", "Si 3.885 2.094 36.303", "Si 5.787 5.100 37.593", "Si 0.015 1.939 30.886", "Si 1.937 5.869 32.246", "Si 1.937 0.044 33.709", "Si 3.879 3.917 34.827", "Si 3.867 5.714 36.353", "Si 5.786 2.655 37.602", "Pt 0.007 1.920 41.309", "Pt 5.788 -0.014 41.173", "Si 5.787 1.990 39.889", "Pt 5.788 3.839 44.368", "Pt 3.863 1.904 44.350", "Si 3.854 3.830 42.865", "Pt 0.009 5.751 41.270", "Pt 5.788 3.843 41.375", "Si 5.788 5.697 39.872", "Pt 5.788 -0.009 44.285", "Pt 3.863 5.772 44.322", "Si 3.861 -0.008 42.786", "Pt 3.865 5.772 47.384", "Pt 1.939 3.845 47.391", "Si 1.939 5.787 45.871", "Pt 1.940 0.002 50.456", "Pt 0.015 5.775 50.453", "Si 0.013 -0.006 48.933", "Pt 0.016 1.932 53.533", "Pt 5.790 0.007 53.533", "Si 5.790 1.935 52.006", "Si 3.866 3.856 55.066", "Pt 3.865 1.918 47.396", "Pt 1.939 -0.007 47.403", "Si 1.939 1.897 45.882", "Pt 1.940 3.851 50.442", "Pt 0.015 1.925 50.449", "Si 0.012 3.851 48.923", "Pt 0.016 5.781 53.533", "Pt 5.790 3.857 53.533", "Si 5.790 5.774 52.006", "Si 3.866 0.006 55.066", "Pt 0.013 5.772 47.384", "Pt 5.789 3.845 47.377", "Si 5.789 5.789 45.861", "Pt 5.790 0.002 50.460", "Pt 3.865 5.775 50.452", "Si 3.867 -0.006 48.933", "Pt 3.865 1.932 53.533", "Pt 1.940 0.007 53.533", "Si 1.940 1.934 52.004", "Si 0.016 3.856 55.066", "Pt 0.013 1.918 47.396", "Pt 5.789 -0.006 47.396", "Si 5.788 1.896 45.872", "Pt 5.790 3.851 50.442", "Pt 3.865 1.925 50.450", "Si 3.867 3.851 48.923", "Pt 3.865 5.781 53.533", "Pt 1.940 3.857 53.533", "Si 1.940 5.774 52.006", "Si 0.016 0.006 55.066"]}, "notes_on_the_results": {"warnings": ["On some of the other sites r²SCAN's Fermi level reaches a band edge, which limits their shifts.", "In r²SCAN the fit leaves Pt₂Si under a mean pressure of 6.2 GPa, which can move a misfitting dopant's energy there by tenths of an eV from a relaxed film's.", "Inside Pt₂Si, r²SCAN puts Ga 0.11 eV lower in place of Pt, so the main value from there isn't counted from its lowest site."]}, "run_times": ["r²SCAN relaxation in our DFT code, 26 runs (164 to 328 atoms): 173 to 505 s each on 16 vCPUs (AMD EPYC).", "search of the dopant's sites with the learned potential PET-MAD (164 atoms): 698 s on 16 vCPUs (AMD EPYC).", "r²SCAN single point in our DFT code, 26 runs (2 to 164 atoms): 3 to 707 s each on 16 vCPUs (AMD EPYC).", "HSE06 single point in our DFT code, 6 runs (164 atoms): 352 to 649 s each on 60 vCPUs (AMD EPYC, Intel Xeon).", "HSE06 single point in our DFT code, 6 runs (164 atoms): 354 to 440 s each on 32 vCPUs (AMD EPYC).", "r²SCAN relaxation in our DFT code, 3 runs (328 atoms): 262 to 383 s each on 32 vCPUs (AMD EPYC).", "r²SCAN single point in our DFT code, 4 runs (328 atoms): 191 to 428 s each on 32 vCPUs (AMD EPYC).", "r²SCAN band edges of a bulk crystal in our DFT code, 2 runs (2 atoms): 5 s each on 16 vCPUs (AMD EPYC).", "HSE06 band edges of a bulk crystal in our DFT code (2 atoms): 7 s on 16 vCPUs (AMD EPYC)."]}